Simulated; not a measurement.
{"formula": "C14H16N2O8Zn", "space_group": "P-1", "property": "surface energy and band edges", "of": {"face": "(0 1 0)", "terminations": ["half a plane of H, with 2 H at 0.18 Å and O at 0.26 Å beneath it as cut", "half a plane of H, with O at 0.11 Å and CH at 0.84 Å beneath it as cut"]}, "method": {"name": "r²SCAN+rVV10 on a slab, with HSE06 for the band edges that are marked so", "program": "dft", "known_error": "In our tests on ten faces, ionisation energies were on average 0.4 eV off in HSE06 and 0.8 in r²SCAN, and up to 1.1 and 1.7 too low (MgO), and seven faces' affinities 0.3 and 0.4 eV off on average, and up to 0.9 and 1.2; the surface energy is untested."}, "notes": ["The band edges are the crystal's own, and leave out the face's states in the gap, which either side may hold.", "Layers, chains or molecules can stay where the learned potential left them, with forces under the limit, so the outer atoms' moves are unsure.", "The cut leaves half of one plane on each side, and a face that ends in a whole plane can have very different values.", "The cut breaks 3.9 Zn–O (2.10 to 2.16 Å) bonds per nm², besides 1.9 H···O (1.66 Å) hydrogen bonds, for the two new faces together.", "The slab's two sides differ, so its energy and stress are their means, and any pair of numbers is in the order of the terminations.", "The slab is bare and stoichiometric. A learned potential (PET-OMat) chose its cut and starting positions, from which r²SCAN+rVV10 relaxed it, with its middle held. A reconstruction may have been missed.", "The remaining notes are on the crystal's structure and ground state.", "The gap in r²SCAN+rVV10 is typically 20 to 30% too narrow, by our tests."], "caution": "Some of these results are doubtful; see the notes after them.", "values": {"mean_surface_energy_J_per_m2": 0.33, "ionisation_energy_eV": [5.49, 6.97], "electron_affinity_eV": [3.44, 4.92], "ionisation_energy_hse06_eV": [6.07, 7.56], "electron_affinity_hse06_eV": [3.2, 4.69], "filled_surface_states_above_valence_top_eV": 0.33, "mean_tensile_surface_stress_averaged_over_directions_N_per_m": 0.8, "outer_atoms_move_out_from_slab_middle_A": [{"H": 0.08}, {"H": 0.33}]}, "structure": {"cell": {"a": 5.315, "b": 7.014, "c": 9.787, "alpha": 88.05, "beta": 84.94, "gamma": 74.6}, "sites": [["N", "2i", 0.1411, 0.3222, 0.8315], ["H", "2i", 0.18, 0.8236, 0.4227], ["H", "2i", 0.2539, 0.0479, 0.4398], ["H", "2i", 0.2321, 0.5271, 0.098], ["H", "2i", 0.3473, 0.3842, 0.327], ["H", "2i", 0.3564, 0.794, 0.8485], ["H", "2i", 0.4363, 0.3058, 0.5163], ["H", "2i", 0.5134, 0.7945, 0.9825], ["H", "2i", 0.5146, 0.1797, 0.7547], ["Zn", "1a", 0, 0, 0], ["C", "2i", 0.0322, 0.4687, 0.57], ["C", "2i", 0.0403, 0.944, 0.6955], ["C", "2i", 0.09, 0.9816, 0.4351], ["C", "2i", 0.0959, 0.5539, 0.1883], ["C", "2i", 0.1528, 0.4797, 0.3169], ["C", "2i", 0.2803, 0.3504, 0.5972], ["C", "2i", 0.331, 0.2786, 0.7273], ["O", "2i", 0.1042, 1.0025, 0.1943], ["O", "2i", 0.1836, 0.2372, 0.9523], ["O", "2i", 0.2728, 0.8404, 0.6887], ["O", "2i", 0.3487, 0.782, 0.9503]], "relaxed_in": "r²SCAN+rVV10", "starting_structure": "a measured one from the Crystallography Open Database", "slab": {"atoms": 123, "thickness_A": 20.3, "surface_cell": {"a": 5.31, "b": 9.79, "gamma": 95.1}}}, "ground_state": {"method": "r²SCAN+rVV10", "program": "dft", "energy_above_hull_meV_per_atom": 235, "magnetic_order": "none"}, "notes_on_the_results": {"notes": ["Relaxing moves H atoms by up to 1.5 Å, so the values are of a face that has rearranged, and may no longer end as it was cut.", "Another cut of this face gives 0.27 J/m², as the mean of its two sides.", "The remaining notes are on the crystal's structure and ground state.", "Its volume ends 6% smaller than in the measured structure from which it began. The calculation leaves out thermal and zero-point expansion."]}, "run_times": {"this_property": ["The learned potential PET-OMat, first guess at the structure, which DFT may not use (41 atoms): 21 s on 4 vCPUs (AMD EPYC).", "The learned potential PET-OMat, screening and relaxations of candidate slabs, 4 runs: from 4.4 min (at most 128 atoms, 1 face) to 13 min (at most 128 atoms, 11 faces) on 16 vCPUs, summing to 29 min.", "r²SCAN+rVV10 relaxation in a fixed cell, 8 runs (cell with vacuum): from 37 s (82 atoms, 8 k-points, 10 steps) to 2.5 min (205 atoms, 6 k-points, 12 steps) on 16 vCPUs (AMD EPYC), summing to 11 min.", "r²SCAN+rVV10 single point, 18 runs: from 7 s (41 atoms, 48 k-points) to 71 s (205 atoms, 9 k-points, cell with vacuum) on 16 vCPUs, summing to 8.6 min.", "r²SCAN+rVV10 single point with band energies, 6 runs: from 7 s (41 atoms, 30 k-points, bands at 1 k-point) to 2.0 min (205 atoms, 9 k-points, bands at 17 k-points, cell with vacuum) on 16 vCPUs (AMD EPYC), summing to 5.7 min.", "HSE06 single point with band energies (41 atoms, 30 k-points, bands at 3 k-points): 32 s on 16 vCPUs (AMD EPYC).", "HSE06 single point, 4 runs (cell with vacuum): from 61 s (123 atoms, 4 k-points) to 2.9 min (164 atoms, 4 k-points) on 16 vCPUs, summing to 6.8 min.", "Together these used 17 vCPU-hours.", "These runs were for 4 cuts of its faces together."]}}